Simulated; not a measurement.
{"formula": "Pd5TlP", "space_group": "P4/mmm", "property": "electron–phonon coupling and superconductivity", "method": {"name": "Harmonic phonons and their coupling to the electrons by linear response in r²SCAN, without spin–orbit coupling, and then the isotropic Eliashberg equations, with an assumed μ* of 0.13, the conventional value (arXiv:cond-mat/9604124), which we take at the phonons' root mean square energy", "program": "dft", "known_error": "In our tests on 39 superconductors it gave 0.3 to 5.5 times the measured transition temperature, and typically 1.3 times, on 20 its λ was typically 1.5 times the value inferred from experiment, and a few metals that hardly superconduct, or don't, got transitions of up to 12 K."}, "notes": ["The mesh of phonons stands for a supercell 12 Å wide. The electrons' smearing of 0.4 eV, with which the phonons were calculated, can hide a weak charge-density wave. For the sums over the Fermi surface, the phonons and their coupling were interpolated onto a much denser mesh.", "Spin–orbit coupling is left out, which may matter with Tl.", "A transition temperature of zero means that none was found down to 0.1 K."], "caution": "Some of these results are doubtful; see the notes after them.", "values": {"electron_phonon_coupling_lambda": 0.13, "lambda_by_the_element_that_moves": {"Pd": 0.09, "Tl": 0.02, "P": 0.02}, "three_lowest_branches_share_of_lambda_percent": 31, "most_strongly_coupled_share_of_the_zone_that_gives_half_of_lambda_percent": 40, "superconducting_temperature_K": 0.0, "superconducting_temperature_at_other_mu_star_K": {"0.10": 0, "0.16": 0}, "superconducting_temperature_anisotropic_K": 0.0, "sommerfeld_coefficient_with_phonon_enhancement_mJ_per_K2_per_mol_of_formula_units": 2.6, "states_of_both_spins_at_fermi_level_per_eV_per_atom": 0.14, "plasma_energy_eV": 3.3, "root_mean_square_fermi_speed_1e6_m_per_s": 0.68, "coupling_weighted_logarithmic_mean_phonon_energy_meV": 13, "coupling_weighted_root_mean_square_phonon_energy_meV": 18, "lambda_times_mean_square_phonon_energy_meV2": 43, "phonon_energy_below_which_half_of_lambda_lies_meV": 12, "highest_phonon_energy_meV": 41}, "structure": {"cell": {"a": 3.964, "c": 7.068}, "sites": [["Pd", "1a", 0, 0, 0], ["Pd", "4i", 0, 0.5, 0.3034], ["Tl", "1c", 0.5, 0.5, 0], ["P", "1b", 0, 0, 0.5]], "relaxed_in": "r²SCAN", "starting_structure": "a calculated one from the Materials Project"}, "ground_state": {"method": "r²SCAN", "program": "dft", "energy_above_hull_meV_per_atom": 0, "magnetic_order": "none"}, "notes_on_the_results": {"notes": ["With an eighth of the points on the mesh for the Fermi surface, λ comes out within 1%. The full mesh's density of states is within 3% of the converged one. The phonons' own mesh wasn't refined. At q = (0.5, 0, 0), q = (0.5, 0, 0.5), q = (0.5, 0.5, 0) and q = (0.5, 0.5, 0.5) in the reciprocal axes of the cell that is given, where a distortion would double the primitive cell, the phonons are merely interpolated, so an instability there could be missed."]}, "run_times": {"this_property": ["r²SCAN single point, 2 runs (7 atoms): 7 s (96 k-points) and 16 s (810 k-points) on 4 vCPUs (Intel Xeon).", "r²SCAN relaxation (7 atoms, 384 k-points, 4 steps): 17 s on 4 vCPUs (Intel Xeon).", "r²SCAN DFPT electron–phonon coupling with its ground state, Boltzmann resistivity and Eliashberg equations (7 atoms, 486 k-points, 18-point q-mesh, 9,216-point fine k- and q-mesh): 5.6 min on 60 vCPUs (Intel Xeon).", "Together these used 5.7 vCPU-hours."]}}